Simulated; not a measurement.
{"formula": "Ca2GeSi", "space_group": "P2_1/m", "property": "plasma frequency and Fermi velocity", "method": {"name": "r²SCAN", "program": "The DFT code and BoltzTraP2 26.3.1", "known_error": "In our tests on 28 metals, its plasma frequencies missed the measured ones by 13% in the median and were mostly too high, most of all in the magnets Fe and FeSn, at 1.7 and 2.6 times the measured."}, "notes": ["BoltzTraP2 interpolated the bands from 293 irreducible k-points. The sums over the Fermi surface are at 300 K, without spin–orbit coupling. The plasma frequency is Drude's, unscreened. All electrons are taken to have one mean free path λ, which isn't calculated. Correlations that make electrons heavier are left out."], "structure": {"cell": {"a": 5.83, "b": 3.951, "c": 8.688, "beta": 105.19}, "sites": [["Ca", "2e", 0.2041, 0.25, 0.4304], ["Ca", "2e", 0.7082, 0.25, 0.9324], ["Ge", "2e", 0.6399, 0.25, 0.2864], ["Si", "2e", 0.143, 0.25, 0.7853]], "relaxed_in": "r²SCAN", "starting_structure": "a calculated one from the Alexandria database"}, "values": {"plasma_frequency_eV": 2.81, "rms_fermi_velocity_1e5_m_per_s": 4.59, "resistivity_times_mean_free_path_1e-16_ohm_m2": 30.8, "lowest_plasma_frequency_eV": 2.03, "highest_plasma_frequency_eV": 3.4, "resistivity_times_mean_free_path_along_best_axis_1e-16_ohm_m2": 21.1, "resistivity_times_mean_free_path_along_worst_axis_1e-16_ohm_m2": 51.8}, "ground_state": {"method": "r²SCAN", "program": "dft", "energy_above_hull_meV_per_atom": 6, "magnetic_order": "none"}, "notes_on_the_results": {"notes": ["The plasma frequency is 3.40 eV along b, 2.83 along [101] and 2.03 at 22° from [10−1], with a root mean square of 2.81. On their own k-mesh, these sums have 0.35 states per eV and atom at the Fermi level.", "The resistivity times λ is 21.1 × 10⁻¹⁶ Ω m² along b, 32.7 at 4° from [101] and 51.8 at 19° from [10−1], with a harmonic mean of 30.8."]}, "run_times": {"this_property": ["r²SCAN single point with band energies, 3 runs (8 atoms, 240 k-points): from 11 s (bands at 116 k-points) to 15 s (bands at 320 k-points) on 16 vCPUs (AMD EPYC), summing to 39 s.", "BoltzTraP2, band interpolation and Boltzmann transport, 2 runs (8 atoms, 5 bands): 4 s (116 irreducible k-points) and 4 s (293 irreducible k-points) on 4 vCPUs (AMD EPYC).", "Together these used 11 vCPU-minutes."]}}